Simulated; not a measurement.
{"material": "amorphous SiO₂/largely crystalline HfO₂ with an oxide layer of 75% Sc and 25% Ag", "family": "dipole layers between amorphous silica and largely crystalline hafnia", "design": {"dopant": "Sc", "codopant": "Ag", "share": 25}, "added_cations_1e14_per_cm2": {"Ag": 1.81, "Sc": 5.44}, "method": "Learned potentials made this structure. NEP89 quenched the two films, and PET-MAD relaxed them, and then, with every mass set to 25 u, melted the middle of the stack at 5000 K, held it at 3200 K for 4.5 ps, cooled it to 1400 K in 9 ps and then to 100 K, and relaxed it. r²SCAN at 500 eV (PAW, Γ point, dipole correction) then relaxed it for up to 12 steps, towards 0.12 eV/Å. Atoms tagged 0 stayed where the potentials put them, and those tagged 2 moved as one body. The undoped stacks' and crystalline oxides' values were calculated beforehand in the DFT code, with the same PAW files. A threshold shift is the vacuum step of a blank, which is the same stack with a layer of HfO₂, less this stack's.", "check_against_measurements": "This method missed its check: for six elements, differences between mean shifts were 0.32 V off, where 0.25 was allowed and predicting no change gives 0.44. That supports a large change's direction, and not its size. The other quantities are unchecked. No measured shift was compared for Ag. Measured with Sc alone, in other stacks: −0.05 V for a whole film of its oxide, with fixed charge taken out (Adachi et al., ECS Transactions 11(4), 157, 2007).", "limits": "There is no silicon channel, gate metal or fixed charge, and the layer was put at the interface by hand. The potentials have no explicit long-range electrostatics. PET-MAD's energies favour large dipoles more than r²SCAN's do, so it probably exaggerates differences between layers. The slab's free faces can set its gap. The melt's height is fixed by an assumed volume for each oxide, which the added thickness mostly repeats.", "note": "This is one small glass. Its step scatters from glass to glass by 0.6 to 1.2 V, depending on the layer, so only the mean of many is a prediction. A state's shares are as the DFT code divides it among the atoms, and another division would give other shares.", "zero_of_the_shifts": "The blank only adds HfO₂ to HfO₂, which should shift nothing, yet its vacuum step lies 0.26 ± 0.05 V from that of the stack with no layer, for an unknown cause. So the zero of these shifts is unsure by about that much, and those from the blank were mostly more negative than the measured ones.", "threshold_shift_of_all_cells_V": {"mean": -0.388, "standard_error": 0.074, "cells": 125, "mean_from_the_stack_with_no_layer": -0.122}, "r2SCAN": {"vacuum_step_hafnia_less_silica_eV": -1.265, "slab_gap_eV": 3.219, "highest_filled_state_shares": {"O": 0.39, "Si": 0.0, "Hf": 0.03, "Sc": 0.01, "Ag": 0.57}, "lowest_empty_state_shares": {"O": 0.47, "Si": 0.01, "Hf": 0.34, "Sc": 0.14, "Ag": 0.04}, "threshold_shift_V": 0.035, "largest_force_left_eV_per_angstrom": 1.126, "dopants": {"Ag": {"effective_coordination_number": 2.45, "oxygen_bond_angstrom": 2.163, "share_of_its_oxygens_on_Si": 0.4, "share_of_its_oxygens_on_Hf": 0.6}, "Sc": {"effective_coordination_number": 4.44, "oxygen_bond_angstrom": 2.052, "share_of_its_oxygens_on_Si": 0.27, "share_of_its_oxygens_on_Hf": 0.64}}, "Si_O_Si_bridges": 45, "oxygens_on_one_Si": 6, "O_O_bonds": 0}, "structure_from_the_learned_potentials": {"cell_angstrom": [10.5, 10.5, 29.0], "elements": "O Si O O Si Si O O O O O Si O Si O Si O O Si O O O O Si Si O Si O Si O Si O O O Si Si O O Si O O O Si O Si O Si Si Si O O O Si Si O O O Si O O O O O O O Si O O O O O O O O O Hf Hf O O O O O O O O Hf O O O O O O O Hf O O O O O O Hf Hf O O O O Hf O Hf Hf O O O Hf Hf O O O O Hf O O O Hf O Hf O O O Hf Hf Hf O Hf O Hf O Hf Hf Hf Hf O O Hf O Sc Sc Ag O O Sc O O O O Sc O Sc O Ag O Sc", "tags": "100000110010011000101101101111001010101110010001001100001110001000001010212211122222122112221212211112211111122111121221112122222222221111221111111111111111111111", "positions_angstrom": [[8.521, 9.177, 9.783], [5.124, 1.172, 6.38], [5.323, 3.706, 8.718], [8.865, 1.651, 6.082], [7.66, 2.62, 6.601], [10.136, 1.412, 7.052], [7.799, 1.222, 12.495], [3.728, 0.532, 10.472], [8.237, 4.099, 6.349], [4.528, 6.225, 8.724], [0.708, 8.6, 12.887], [8.641, 9.618, 8.209], [7.549, 8.554, 5.358], [3.644, 1.028, 12.009], [3.158, 2.569, 12.059], [0.167, 6.698, 8.744], [8.772, 8.165, 7.507], [3.753, 8.69, 9.184], [2.879, 9.988, 9.566], [9.89, 0.076, 7.931], [9.242, 4.375, 10.103], [5.134, 0.966, 12.637], [0.75, 8.021, 7.947], [9.192, 5.809, 10.896], [1.186, 9.913, 12.077], [2.434, 0.303, 8.243], [7.376, 8.427, 10.786], [7.681, 8.366, 12.521], [2.386, 3.77, 11.248], [3.327, 4.393, 10.118], [5.025, 7.752, 8.768], [9.002, 6.321, 5.539], [6.225, 1.931, 10.464], [10.246, 2.674, 8.081], [9.33, 1.587, 12.08], [6.013, 2.256, 8.914], [10.314, 0.303, 12.312], [3.163, 4.462, 7.32], [10.126, 3.069, 9.701], [2.285, 4.763, 12.53], [6.516, 9.885, 11.051], [3.552, 1.296, 5.999], [1.809, 5.321, 7.018], [2.492, 0.138, 12.75], [9.44, 5.14, 6.567], [1.423, 5.681, 8.571], [2.34, 0.419, 6.633], [9.302, 4.302, 13.576], [8.935, 7.883, 5.899], [7.305, 10.165, 7.485], [1.58, 9.624, 10.518], [7.898, 6.705, 10.788], [4.047, 4.688, 8.712], [1.264, 8.144, 6.398], [5.156, 1.198, 8.017], [0.493, 4.634, 6.298], [6.108, 7.876, 9.895], [6.445, 0.829, 11.648], [9.397, 1.85, 10.484], [9.471, 5.82, 8.045], [0.996, 1.225, 6.228], [10.416, 8.448, 5.494], [9.557, 5.461, 12.45], [2.024, 6.709, 6.152], [6.22, 2.295, 5.889], [6.49, 9.203, 6.437], [7.465, 2.416, 8.205], [5.609, 8.139, 7.292], [10.403, 6.782, 10.322], [2.268, 9.375, 6.111], [1.071, 3.239, 10.457], [5.518, 10.246, 5.702], [4.426, 5.011, 23.592], [8.097, 6.868, 18.208], [6.911, 10.26, 21.825], [8.386, 3.26, 23.212], [9.724, 3.38, 19.33], [5.464, 8.515, 19.99], [2.883, 10.463, 17.847], [1.661, 3.257, 21.826], [4.428, 8.509, 23.589], [6.908, 3.261, 21.829], [9.633, 3.269, 21.624], [4.429, 1.51, 23.589], [0.074, 2.376, 17.565], [5.796, 5.011, 22.119], [4.386, 10.262, 21.632], [2.83, 8.187, 16.337], [4.919, 5.976, 14.184], [1.661, 6.757, 21.828], [1.986, 1.505, 23.639], [9.681, 1.512, 23.578], [2.876, 5.315, 15.826], [0.547, 5.007, 22.111], [8.439, 1.75, 19.508], [7.24, 8.511, 23.64], [1.985, 5.005, 23.641], [0.414, 10.29, 17.892], [10.476, 8.483, 19.84], [0.221, 7.206, 17.458], [6.746, 3.43, 15.384], [0.55, 8.506, 22.109], [4.382, 6.762, 21.634], [5.233, 5.079, 19.913], [7.669, 1.947, 16.399], [7.677, 4.155, 13.793], [6.748, 5.298, 18.362], [5.888, 3.295, 18.056], [4.281, 6.955, 15.958], [0.551, 1.506, 22.108], [7.241, 1.509, 23.639], [5.579, 10.464, 17.952], [8.209, 4.707, 19.603], [9.636, 10.39, 19.495], [1.734, 8.571, 17.913], [1.986, 8.508, 23.64], [10.05, 4.882, 17.813], [6.91, 6.76, 21.83], [1.663, 10.258, 21.823], [1.767, 1.511, 18.373], [5.792, 8.091, 15.264], [2.941, 8.649, 19.58], [9.679, 5.012, 23.585], [6.868, 1.392, 18.255], [9.681, 8.509, 23.58], [8.387, 6.758, 23.213], [4.381, 3.265, 21.634], [9.634, 6.761, 21.624], [7.239, 5.01, 23.642], [3.131, 3.256, 23.218], [8.387, 10.258, 23.21], [5.798, 1.509, 22.118], [9.637, 10.261, 21.624], [3.133, 10.256, 23.215], [3.166, 1.505, 19.856], [4.364, 3.144, 19.509], [0.441, 1.487, 19.972], [4.173, 6.991, 19.577], [3.133, 6.756, 23.218], [5.799, 8.51, 22.117], [4.279, 10.252, 19.438], [8.314, 10.305, 17.974], [5.643, 1.546, 19.982], [9.775, 6.53, 19.277], [0.435, 4.95, 20.043], [1.675, 5.049, 17.468], [9.33, 8.866, 13.704], [1.533, 6.7, 12.645], [2.735, 3.41, 18.233], [7.263, 5.062, 16.42], [9.46, 0.815, 16.532], [5.173, 6.598, 17.779], [4.915, 3.198, 14.91], [8.572, 7.34, 14.832], [9.973, 4.754, 14.962], [9.214, 6.086, 16.28], [2.526, 6.42, 18.556], [6.767, 7.115, 13.918], [9.813, 2.847, 12.992], [7.022, 8.715, 16.982], [9.49, 10.26, 15.002], [3.63, 4.478, 14.156]]}, "structure_after_r2SCAN": {"cell_angstrom": [10.5, 10.5, 29.0], "elements": "O Si O O Si Si O O O O O Si O Si O Si O O Si O O O O Si Si O Si O Si O Si O O O Si Si O O Si O O O Si O Si O Si Si Si O O O Si Si O O O Si O O O O O O O Si O O O O O O O O O Hf Hf O O O O O O O O Hf O O O O O O O Hf O O O O O O Hf Hf O O O O Hf O Hf Hf O O O Hf Hf O O O O Hf O O O Hf O Hf O O O Hf Hf Hf O Hf O Hf O Hf Hf Hf Hf O O Hf O Sc Sc Ag O O Sc O O O O Sc O Sc O Ag O Sc", "tags": "100000110010011000101101101111001010101110010001001100001110001000001010212211122222122112221212211112211111122111121221112122222222221111221111111111111111111111", "positions_angstrom": [[8.5, 9.233, 9.776], [5.124, 1.172, 6.38], [5.323, 3.706, 8.718], [8.865, 1.651, 6.082], [7.66, 2.62, 6.601], [10.136, 1.412, 7.052], [7.752, 1.087, 12.434], [3.667, 0.555, 10.46], [8.237, 4.099, 6.349], [4.528, 6.225, 8.724], [0.768, 8.516, 12.85], [8.641, 9.618, 8.209], [7.549, 8.554, 5.358], [3.589, 1.003, 12.006], [3.198, 2.57, 12.054], [0.167, 6.698, 8.744], [8.772, 8.165, 7.507], [3.753, 8.69, 9.184], [2.87, 9.982, 9.55], [9.89, 0.076, 7.931], [9.209, 4.271, 9.976], [5.08, 0.891, 12.625], [0.75, 8.021, 7.947], [9.156, 5.594, 10.925], [1.187, 9.815, 12.022], [2.434, 0.303, 8.243], [7.199, 8.777, 10.662], [7.578, 8.5, 12.245], [2.346, 3.714, 11.199], [3.26, 4.32, 10.05], [5.025, 7.752, 8.768], [9.002, 6.321, 5.539], [6.167, 2.102, 10.508], [10.246, 2.674, 8.081], [9.296, 1.422, 12.019], [6.013, 2.256, 8.914], [10.246, 0.105, 12.101], [3.163, 4.462, 7.32], [10.101, 2.978, 9.691], [2.282, 4.715, 12.446], [6.278, 10.105, 10.72], [3.552, 1.296, 5.999], [1.809, 5.321, 7.018], [2.41, 0.146, 12.722], [9.44, 5.14, 6.567], [1.423, 5.681, 8.571], [2.34, 0.419, 6.633], [9.504, 4.121, 13.471], [8.935, 7.883, 5.899], [7.305, 10.165, 7.485], [1.598, 9.536, 10.475], [7.703, 6.142, 11.298], [4.047, 4.688, 8.712], [1.264, 8.144, 6.398], [5.156, 1.198, 8.017], [0.493, 4.634, 6.298], [6.231, 7.789, 9.836], [6.353, 0.931, 11.61], [9.316, 1.777, 10.442], [9.471, 5.82, 8.045], [0.996, 1.225, 6.228], [10.416, 8.448, 5.494], [9.958, 5.103, 12.262], [2.024, 6.709, 6.152], [6.22, 2.295, 5.889], [6.49, 9.203, 6.437], [7.465, 2.416, 8.205], [5.609, 8.139, 7.292], [10.169, 6.771, 10.273], [2.268, 9.375, 6.111], [1.045, 3.08, 10.47], [5.518, 10.246, 5.702], [4.62, 4.924, 23.085], [8.315, 6.866, 17.967], [7.104, 10.173, 21.318], [8.579, 3.173, 22.705], [9.938, 3.339, 18.856], [5.606, 8.388, 19.478], [3.08, 10.386, 17.32], [1.854, 3.17, 21.319], [4.622, 8.422, 23.082], [7.102, 3.174, 21.322], [9.827, 3.182, 21.117], [4.622, 1.423, 23.082], [0.387, 2.464, 17.096], [5.99, 4.924, 21.612], [4.58, 10.175, 21.125], [3.043, 8.092, 15.748], [5.177, 5.672, 13.756], [1.855, 6.67, 21.321], [2.18, 1.418, 23.132], [9.874, 1.425, 23.071], [3.101, 5.208, 15.402], [0.741, 4.92, 21.604], [8.719, 1.638, 18.986], [7.434, 8.424, 23.133], [2.179, 4.918, 23.134], [0.608, 10.306, 17.371], [10.781, 8.442, 19.382], [0.25, 7.392, 16.902], [6.83, 3.414, 15.219], [0.744, 8.419, 21.602], [4.576, 6.675, 21.127], [5.41, 4.995, 19.431], [7.914, 1.919, 15.982], [7.868, 4.143, 13.625], [6.958, 5.374, 17.98], [6.112, 3.238, 17.49], [4.523, 6.85, 15.429], [0.745, 1.419, 21.601], [7.435, 1.422, 23.132], [5.774, 10.423, 17.43], [8.352, 4.482, 19.07], [9.86, 10.299, 18.983], [1.936, 8.503, 17.303], [2.18, 8.421, 23.133], [10.302, 4.978, 17.388], [7.104, 6.673, 21.323], [1.857, 10.17, 21.316], [2.008, 1.449, 17.891], [6.072, 7.844, 14.672], [3.118, 8.584, 19.006], [9.873, 4.925, 23.078], [7.102, 1.302, 17.792], [9.875, 8.421, 23.073], [8.58, 6.671, 22.706], [4.575, 3.178, 21.127], [9.827, 6.674, 21.117], [7.433, 4.923, 23.135], [3.325, 3.169, 22.711], [8.581, 10.171, 22.703], [5.992, 1.422, 21.611], [9.83, 10.174, 21.117], [3.327, 10.169, 22.708], [3.42, 1.416, 19.343], [4.618, 3.066, 18.988], [0.678, 1.39, 19.479], [4.242, 6.901, 19.064], [3.326, 6.669, 22.711], [5.993, 8.423, 21.61], [4.479, 10.15, 18.903], [8.496, 10.191, 17.513], [5.892, 1.481, 19.483], [10.094, 6.54, 18.796], [0.648, 4.854, 19.579], [1.855, 4.832, 16.932], [9.3, 8.816, 13.384], [1.572, 6.628, 12.697], [3.011, 3.34, 17.755], [7.447, 5.146, 16.076], [9.689, 0.833, 16.111], [5.259, 6.518, 17.306], [5.072, 2.989, 14.654], [8.791, 7.081, 14.229], [10.238, 4.604, 14.802], [9.385, 6.123, 15.881], [2.52, 6.38, 18.031], [7.032, 6.616, 13.275], [9.872, 2.565, 13.017], [7.218, 8.867, 16.167], [9.509, 10.159, 14.7], [3.832, 4.257, 13.808]]}, "run_times": ["melt and quench of 2 cells with the learned potential PET-MAD, 64 runs (162 atoms): 1,986 to 4,595 s each on 4 vCPUs (AMD EPYC, Intel Xeon).", "r²SCAN relaxation, 125 runs (162 atoms): 136 to 668 s each on 16 vCPUs (AMD EPYC, Intel Xeon).", "HSE06 single point, 4 runs (162 atoms): 524 to 683 s each on 16 vCPUs (AMD EPYC)."]}